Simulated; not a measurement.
{"material": "amorphous Al₀.₈Sc₀.₂O₁.₅ on Ge", "family": "amorphous insulators on silicon, germanium and other cubic channels", "design": {"channel": "Ge", "host": "Al", "guest": "Sc", "share": 0.2, "nitrogen": 0}, "what": "one periodic stack of amorphous Al₀.₈Sc₀.₂O₁.₅ and Ge(001), with two interfaces", "formula": "Al48Sc12Ge88O106", "method": "A stack is periodic, with two abrupt interfaces on Ge(001), and has no native oxide, interlayer, hydrogen or fixed charge. The insulator has just enough extra anions to take the electrons of the faces' cut bonds. The insulator was melted and quenched between the faces by the learned potential PET-MAD, with every mass set to 25 u, under restraints that keep the channel whole, its back bonds free of anions, the anions apart and the film unpolarised. Then r²SCAN relaxed it for up to about eight steps at one k-point, with the channel's inner planes held, and lined up the two sides by the potentials at their atoms. The insulator's edges are medians over 6 cells of the glass alone, which PET-MAD quenched and r²SCAN relaxed. They are from PBE0 with 1/ε∞ of exact exchange, in one snapshot of PET-MAD's zero-point and 300 K vibrations. The channel's edges are HSE06's at r²SCAN's lattice, with the valence edge raised as spin–orbit coupling raises r²SCAN's. The code is our DFT code, but for the channel's lattice and spin–orbit shift and the glass's ε∞, which are VASP's.", "check_against_measurements": {"summary": "This method failed its check, against internal photoemission from one group on 12 channels and photoemission from seven groups on silicon. Between channels, a change in the insulator's conduction edge over the channel's valence edge was 0.68 eV off (root mean square), where 0.5 was allowed and predicting no change gives 0.70. A change of insulator was 0.69 eV off for electrons, against 0.64, and 0.87 for holes, against 0.92. Without silica, both were about twice as far off as predicting no change. Against internal photoemission, the conduction edges of insulators other than silica lay 0.5 eV too low on silicon, on average, and 0.5 eV too high on germanium. Barriers for holes were 0.7 eV too high on average, and Al₂O₃'s and HfO₂'s on silicon 0.9 to 2.3 eV too high. Nine of the alloy channels weren't compared, SiGe among them. The channel's gap, which the barrier for electrons subtracts, is unchecked, as are the density, the permittivity and the bonds.", "properties": {}}, "caveats": ["The potential feels no long-range field, and it sets where the ions near the interface end up, and so the interface's dipole. Melting eight pairs again in r²SCAN moved their mean barriers by up to 0.7 eV, and the standard errors leave that out.", "A stack has a gap if r²SCAN gives it over 0.3 eV at its one k-point. The others are averaged in, and the mean is unsound if they are the majority.", "By our own rule, a cell is partly crystallised if its cations' strongest Bragg peak is over half a perfect crystal's. Glassy ones have 0.15 to 0.4 of it, and some lie between.", "The hybrid's gaps of these glasses can miss those of real films by about 2 eV either way. Silica's is 9.9 eV against a measured 8.9 (Afanas'ev and Stesmans, 2000)."], "against_photoemission": "This very pair wasn't compared. In the check's Al₂O₃ on Ge, the insulator's conduction edge over the channel's valence edge is 0.58 eV above one group's measured value, and the barrier for holes is 0.48 eV above what follows from that group's gap of the insulator. This design may miss by another amount.", "this_stack": {"electron_barrier_ev": 3.079, "hole_barrier_ev": 3.284, "r2scan_gap_at_one_k_point_ev": 0.045}, "mean_of_all_stacks": {"electron_barrier_ev": 2.719, "hole_barrier_ev": 3.645, "percent_with_a_gap": 90.0}, "partly_crystallised": false, "strongest_bragg_peak_of_the_cations": 0.149, "mean_atom_of_the_channel_faces": {"bonds_to_insulator_anions": 2.0, "bonds_to_insulator_cations": 0.062, "bonds_along_the_face": 0.125, "share_with_under_four_bonds": 0.0}, "largest_force_left_ev_angstrom": 0.161, "quench_ps": 13.8, "structure_from_learned_potential": {"lattice_angstrom": [[11.361, 0.0, 0.0], [0.0, 11.361, 0.0], [0.0, 0.0, 31.366]], "sites_fractional": [["Ge", 0.0195, 0.9877, 0.4506], ["Ge", 0.1844, 0.2287, 0.4633], ["Ge", 0.972, 0.4719, 0.4428], ["Ge", 0.2956, 0.7723, 0.452], ["Ge", 0.4822, 0.996, 0.4642], ["Ge", 0.7779, 0.2584, 0.4502], ["Ge", 0.565, 0.5325, 0.4622], ["Ge", 0.7607, 0.7543, 0.4553], ["Ge", 0.1246, 0.3657, 0.4047], ["Ge", 0.3643, 0.1404, 0.4192], ["Ge", 0.1466, 0.872, 0.4057], ["Ge", 0.3983, 0.6179, 0.4127], ["Ge", 0.6386, 0.3806, 0.4098], ["Ge", 0.8848, 0.1145, 0.4074], ["Ge", 0.6313, 0.893, 0.4135], ["Ge", 0.8752, 0.6308, 0.405], ["Ge", 0.9982, 0.2455, 0.3608], ["Ge", 0.26, 0.0103, 0.364], ["Ge", 0.0081, 0.7533, 0.3628], ["Ge", 0.2563, 0.503, 0.3654], ["Ge", 0.4992, 0.2539, 0.368], ["Ge", 0.7511, 0.0038, 0.363], ["Ge", 0.5088, 0.755, 0.3655], ["Ge", 0.751, 0.5046, 0.3609], ["Ge", 0.125, 0.125, 0.3169], ["Ge", 0.375, 0.375, 0.3169], ["Ge", 0.125, 0.625, 0.3169], ["Ge", 0.375, 0.875, 0.3169], ["Ge", 0.625, 0.125, 0.3169], ["Ge", 0.875, 0.375, 0.3169], ["Ge", 0.625, 0.625, 0.3169], ["Ge", 0.875, 0.875, 0.3169], ["Ge", 0.0, 0.0, 0.2717], ["Ge", 0.25, 0.25, 0.2717], ["Ge", 0.0, 0.5, 0.2717], ["Ge", 0.25, 0.75, 0.2717], ["Ge", 0.5, 0.0, 0.2717], ["Ge", 0.75, 0.25, 0.2717], ["Ge", 0.5, 0.5, 0.2717], ["Ge", 0.75, 0.75, 0.2717], ["Ge", 0.125, 0.375, 0.2264], ["Ge", 0.375, 0.125, 0.2264], ["Ge", 0.125, 0.875, 0.2264], ["Ge", 0.375, 0.625, 0.2264], ["Ge", 0.625, 0.375, 0.2264], ["Ge", 0.875, 0.125, 0.2264], ["Ge", 0.625, 0.875, 0.2264], ["Ge", 0.875, 0.625, 0.2264], ["Ge", 0.0, 0.25, 0.1811], ["Ge", 0.25, 0.0, 0.1811], ["Ge", 0.0, 0.75, 0.1811], ["Ge", 0.25, 0.5, 0.1811], ["Ge", 0.5, 0.25, 0.1811], ["Ge", 0.75, 0.0, 0.1811], ["Ge", 0.5, 0.75, 0.1811], ["Ge", 0.75, 0.5, 0.1811], ["Ge", 0.125, 0.125, 0.1358], ["Ge", 0.375, 0.375, 0.1358], ["Ge", 0.125, 0.625, 0.1358], ["Ge", 0.375, 0.875, 0.1358], ["Ge", 0.625, 0.125, 0.1358], ["Ge", 0.875, 0.375, 0.1358], ["Ge", 0.625, 0.625, 0.1358], ["Ge", 0.875, 0.875, 0.1358], ["Ge", 0.9924, 0.0055, 0.0907], ["Ge", 0.256, 0.2454, 0.089], ["Ge", 0.0033, 0.4919, 0.0894], ["Ge", 0.2488, 0.7503, 0.0892], ["Ge", 0.5031, 0.9944, 0.0888], ["Ge", 0.757, 0.2495, 0.0892], ["Ge", 0.5027, 0.4917, 0.0893], ["Ge", 0.7584, 0.7441, 0.0916], ["Ge", 0.1254, 0.3611, 0.0443], ["Ge", 0.3805, 0.1198, 0.0422], ["Ge", 0.1083, 0.8727, 0.0475], ["Ge", 0.3776, 0.6191, 0.0455], ["Ge", 0.6389, 0.3744, 0.0415], ["Ge", 0.8958, 0.1454, 0.0413], ["Ge", 0.6343, 0.8634, 0.0464], ["Ge", 0.8783, 0.6188, 0.0446], ["Ge", 0.0385, 0.2626, 0.9765], ["Ge", 0.2424, 0.9891, 0.0039], ["Ge", 0.0099, 0.7304, 0.9921], ["Ge", 0.2289, 0.5134, 0.0012], ["Ge", 0.5317, 0.2243, 0.9979], ["Ge", 0.7535, 0.0104, 0.0057], ["Ge", 0.5497, 0.6949, 0.0063], ["Ge", 0.7261, 0.5354, 0.9946], ["Sc", 0.6721, 0.7069, 0.5592], ["O", 0.0706, 0.7709, 0.8557], ["O", 0.7059, 0.9349, 0.7329], ["O", 0.6706, 0.6952, 0.903], ["Al", 0.778, 0.8057, 0.9253], ["O", 0.7372, 0.1774, 0.6867], ["O", 0.8977, 0.7325, 0.7846], ["O", 0.0775, 0.9773, 0.7903], ["Al", 0.8776, 0.4389, 0.6127], ["O", 0.1189, 0.3632, 0.8855], ["O", 0.3865, 0.878, 0.4816], ["O", 0.9226, 0.1194, 0.6268], ["Sc", 0.2384, 0.0613, 0.7959], ["Al", 0.2369, 0.3554, 0.9216], ["Sc", 0.0159, 0.38, 0.5378], ["Al", 0.925, 0.8224, 0.5371], ["Al", 0.4444, 0.3596, 0.5918], ["O", 0.9508, 0.2044, 0.8013], ["O", 0.8327, 0.7728, 0.5931], ["O", 0.6215, 0.6769, 0.4541], ["O", 0.4918, 0.7538, 0.9599], ["Al", 0.0103, 0.0822, 0.5786], ["O", 0.7696, 0.9554, 0.6495], ["O", 0.689, 0.569, 0.7691], ["O", 0.0571, 0.6954, 0.6389], ["O", 0.8411, 0.9889, 0.7964], ["O", 0.1878, 0.2565, 0.9602], ["O", 0.356, 0.3344, 0.8826], ["O", 0.297, 0.8514, 0.9842], ["Al", 0.9033, 0.7132, 0.6398], ["O", 0.086, 0.7715, 0.9406], ["O", 0.5766, 0.2939, 0.7264], ["Al", 0.7746, 0.9515, 0.5928], ["Sc", 0.6884, 0.1694, 0.7503], ["O", 0.2687, 0.8562, 0.8882], ["O", 0.2144, 0.9728, 0.6583], ["Sc", 0.1712, 0.6504, 0.6929], ["O", 0.6476, 0.7095, 0.6743], ["O", 0.87, 0.8054, 0.8807], ["O", 0.2881, 0.751, 0.801], ["O", 0.492, 0.745, 0.5633], ["O", 0.8466, 0.5687, 0.6401], ["O", 0.9491, 0.2112, 0.5545], ["O", 0.5717, 0.3035, 0.5591], ["Al", 0.9347, 0.343, 0.7769], ["Al", 0.9569, 0.7279, 0.7332], ["O", 0.4791, 0.7944, 0.8717], ["Sc", 0.2776, 0.1358, 0.6345], ["O", 0.6934, 0.7681, 0.8146], ["O", 0.2284, 0.4152, 0.8091], ["Sc", 0.9578, 0.8888, 0.8334], ["O", 0.5102, 0.5094, 0.7286], ["O", 0.3236, 0.7371, 0.6991], ["Al", 0.0972, 0.4886, 0.8528], ["O", 0.3899, 0.9715, 0.5917], ["Al", 0.43, 0.2246, 0.7342], ["Sc", 0.2387, 0.9005, 0.6018], ["Al", 0.9103, 0.4407, 0.916], ["O", 0.829, 0.9538, 0.9579], ["O", 0.9708, 0.17, 0.9383], ["O", 0.4587, 0.6179, 0.6482], ["Al", 0.3439, 0.7914, 0.7522], ["Al", 0.8747, 0.0638, 0.9185], ["O", 0.108, 0.0955, 0.4775], ["O", 0.23, 0.5691, 0.7514], ["O", 0.2265, 0.4967, 0.6571], ["O", 0.4716, 0.0402, 0.9054], ["O", 0.2167, 0.5936, 0.8529], ["O", 0.1691, 0.0141, 0.9548], ["O", 0.4954, 0.7457, 0.7474], ["Al", 0.8324, 0.2078, 0.5924], ["O", 0.3202, 0.9434, 0.7416], ["Sc", 0.1371, 0.9684, 0.7141], ["O", 0.9159, 0.9612, 0.5651], ["O", 0.2321, 0.6882, 0.4916], ["O", 0.995, 0.5576, 0.8918], ["Al", 0.514, 0.6903, 0.9117], ["Al", 0.7138, 0.9047, 0.786], ["O", 0.6316, 0.1838, 0.8115], ["Al", 0.6241, 0.8364, 0.8583], ["O", 0.7657, 0.4927, 0.9389], ["O", 0.7955, 0.7481, 0.5117], ["Sc", 0.4022, 0.4623, 0.6821], ["O", 0.6277, 0.0927, 0.978], ["O", 0.0905, 0.8029, 0.7217], ["O", 0.18, 0.1334, 0.741], ["O", 0.0572, 0.3514, 0.7383], ["O", 0.053, 0.7366, 0.5504], ["O", 0.157, 0.0522, 0.5842], ["O", 0.1907, 0.1786, 0.8398], ["O", 0.5146, 0.349, 0.6435], ["O", 0.8616, 0.7728, 0.6901], ["Al", 0.9592, 0.0686, 0.7731], ["O", 0.4503, 0.5636, 0.812], ["Al", 0.4013, 0.9328, 0.876], ["Al", 0.6872, 0.5735, 0.6514], ["Al", 0.2049, 0.8693, 0.939], ["O", 0.1578, 0.2464, 0.6613], ["O", 0.2704, 0.7185, 0.5977], ["Al", 0.7092, 0.8509, 0.6868], ["O", 0.9703, 0.3974, 0.9649], ["O", 0.024, 0.3903, 0.6083], ["O", 0.7704, 0.3228, 0.6229], ["O", 0.6261, 0.3728, 0.8798], ["O", 0.7756, 0.546, 0.8496], ["O", 0.8837, 0.713, 0.9535], ["Al", 0.6217, 0.1603, 0.5374], ["Al", 0.1735, 0.374, 0.6273], ["O", 0.3964, 0.1306, 0.6851], ["O", 0.5191, 0.8891, 0.6796], ["O", 0.3028, 0.2968, 0.6029], ["O", 0.9511, 0.0557, 0.7166], ["Al", 0.1315, 0.6525, 0.5936], ["O", 0.6985, 0.2002, 0.4925], ["Al", 0.485, 0.7353, 0.6865], ["O", 0.72, 0.1082, 0.5775], ["O", 0.6038, 0.9596, 0.8218], ["Al", 0.2183, 0.7486, 0.8497], ["O", 0.9602, 0.8836, 0.4851], ["O", 0.4926, 0.295, 0.9517], ["Al", 0.4989, 0.9058, 0.5611], ["O", 0.7369, 0.1311, 0.9019], ["O", 0.6978, 0.4499, 0.6851], ["Al", 0.4092, 0.6388, 0.594], ["O", 0.2789, 0.4824, 0.9496], ["O", 0.833, 0.4308, 0.5576], ["Sc", 0.0294, 0.206, 0.8672], ["Al", 0.6607, 0.4356, 0.7396], ["Al", 0.9868, 0.7122, 0.9001], ["O", 0.6697, 0.9084, 0.9064], ["Al", 0.6728, 0.4367, 0.5571], ["Al", 0.4896, 0.3832, 0.9061], ["Al", 0.8502, 0.0745, 0.6741], ["O", 0.8887, 0.3265, 0.8769], ["O", 0.6508, 0.8875, 0.5695], ["O", 0.3816, 0.0021, 0.827], ["O", 0.0154, 0.5329, 0.4919], ["O", 0.7831, 0.3411, 0.7621], ["O", 0.1361, 0.5295, 0.5604], ["O", 0.5188, 0.0814, 0.7489], ["Al", 0.3003, 0.5598, 0.804], ["O", 0.1057, 0.6089, 0.0015], ["O", 0.961, 0.0362, 0.8732], ["Al", 0.1764, 0.27, 0.7163], ["O", 0.0162, 0.5865, 0.7236], ["O", 0.3216, 0.3318, 0.7191], ["O", 0.6552, 0.5539, 0.596], ["Al", 0.2967, 0.2919, 0.831], ["O", 0.6253, 0.5233, 0.5142], ["Al", 0.7843, 0.6408, 0.807], ["Al", 0.5071, 0.0837, 0.8076], ["Al", 0.6148, 0.048, 0.9211], ["Sc", 0.7344, 0.2589, 0.8567], ["Al", 0.4424, 0.996, 0.7082], ["Al", 0.6568, 0.3062, 0.6661], ["Al", 0.0963, 0.4934, 0.7587], ["Al", 0.6773, 0.5295, 0.8912], ["O", 0.5251, 0.0365, 0.5203], ["O", 0.3895, 0.2109, 0.7933], ["O", 0.0035, 0.4676, 0.8049], ["O", 0.5171, 0.5376, 0.9091], ["O", 0.415, 0.4985, 0.5741], ["O", 0.1576, 0.3137, 0.5081], ["Al", 0.1162, 0.6246, 0.5159], ["O", 0.8907, 0.3566, 0.471], ["Al", 0.5359, 0.611, 0.7707]]}, "structure_after_r2scan": {"lattice_angstrom": [[11.361, 0.0, 0.0], [0.0, 11.361, 0.0], [0.0, 0.0, 31.366]], "sites_fractional": [["Ge", 0.0112, 0.9877, 0.4502], ["Ge", 0.1731, 0.2301, 0.4637], ["Ge", 0.9662, 0.4741, 0.4419], ["Ge", 0.2865, 0.7718, 0.4515], ["Ge", 0.4745, 0.9965, 0.4619], ["Ge", 0.7707, 0.2608, 0.4501], ["Ge", 0.5579, 0.533, 0.459], ["Ge", 0.7542, 0.7549, 0.4542], ["Ge", 0.1196, 0.3672, 0.4049], ["Ge", 0.359, 0.1415, 0.4187], ["Ge", 0.1407, 0.8739, 0.4053], ["Ge", 0.3916, 0.6205, 0.4116], ["Ge", 0.6337, 0.3798, 0.4084], ["Ge", 0.8785, 0.1158, 0.4079], ["Ge", 0.6269, 0.8936, 0.4132], ["Ge", 0.8719, 0.6339, 0.4048], ["Ge", 0.996, 0.2443, 0.361], ["Ge", 0.2575, 0.0099, 0.3638], ["Ge", 0.0071, 0.7525, 0.3622], ["Ge", 0.2545, 0.5013, 0.365], ["Ge", 0.4964, 0.252, 0.367], ["Ge", 0.749, 0.0027, 0.3624], ["Ge", 0.5066, 0.7548, 0.3652], ["Ge", 0.7496, 0.5045, 0.361], ["Ge", 0.125, 0.125, 0.3169], ["Ge", 0.375, 0.375, 0.3169], ["Ge", 0.125, 0.625, 0.3169], ["Ge", 0.375, 0.875, 0.3169], ["Ge", 0.625, 0.125, 0.3169], ["Ge", 0.875, 0.375, 0.3169], ["Ge", 0.625, 0.625, 0.3169], ["Ge", 0.875, 0.875, 0.3169], ["Ge", 0.0, 0.0, 0.2717], ["Ge", 0.25, 0.25, 0.2717], ["Ge", 0.0, 0.5, 0.2717], ["Ge", 0.25, 0.75, 0.2717], ["Ge", 0.5, 0.0, 0.2717], ["Ge", 0.75, 0.25, 0.2717], ["Ge", 0.5, 0.5, 0.2717], ["Ge", 0.75, 0.75, 0.2717], ["Ge", 0.125, 0.375, 0.2264], ["Ge", 0.375, 0.125, 0.2264], ["Ge", 0.125, 0.875, 0.2264], ["Ge", 0.375, 0.625, 0.2264], ["Ge", 0.625, 0.375, 0.2264], ["Ge", 0.875, 0.125, 0.2264], ["Ge", 0.625, 0.875, 0.2264], ["Ge", 0.875, 0.625, 0.2264], ["Ge", 0.0, 0.25, 0.1811], ["Ge", 0.25, 0.0, 0.1811], ["Ge", 0.0, 0.75, 0.1811], ["Ge", 0.25, 0.5, 0.1811], ["Ge", 0.5, 0.25, 0.1811], ["Ge", 0.75, 0.0, 0.1811], ["Ge", 0.5, 0.75, 0.1811], ["Ge", 0.75, 0.5, 0.1811], ["Ge", 0.125, 0.125, 0.1358], ["Ge", 0.375, 0.375, 0.1358], ["Ge", 0.125, 0.625, 0.1358], ["Ge", 0.375, 0.875, 0.1358], ["Ge", 0.625, 0.125, 0.1358], ["Ge", 0.875, 0.375, 0.1358], ["Ge", 0.625, 0.625, 0.1358], ["Ge", 0.875, 0.875, 0.1358], ["Ge", 0.9922, 0.0056, 0.0902], ["Ge", 0.2513, 0.2487, 0.089], ["Ge", 0.9984, 0.4963, 0.0893], ["Ge", 0.2454, 0.7521, 0.0896], ["Ge", 0.4986, 0.9991, 0.0891], ["Ge", 0.7544, 0.2532, 0.0887], ["Ge", 0.4987, 0.4942, 0.0895], ["Ge", 0.7568, 0.7463, 0.0915], ["Ge", 0.1215, 0.3679, 0.0438], ["Ge", 0.3717, 0.121, 0.0415], ["Ge", 0.1039, 0.8696, 0.0467], ["Ge", 0.3725, 0.622, 0.0455], ["Ge", 0.633, 0.3774, 0.0411], ["Ge", 0.8907, 0.1457, 0.0402], ["Ge", 0.6306, 0.8682, 0.0474], ["Ge", 0.8724, 0.62, 0.0429], ["Ge", 0.0167, 0.2637, 0.9764], ["Ge", 0.2353, 0.9858, 0.0037], ["Ge", 0.9977, 0.7326, 0.9913], ["Ge", 0.2226, 0.5198, 0.0004], ["Ge", 0.5203, 0.2304, 0.9988], ["Ge", 0.741, 0.0172, 0.005], ["Ge", 0.5449, 0.7015, 0.008], ["Ge", 0.7156, 0.5403, 0.9947], ["Sc", 0.6548, 0.7134, 0.5584], ["O", 0.0478, 0.7774, 0.8543], ["O", 0.6834, 0.9435, 0.7316], ["O", 0.6507, 0.7044, 0.901], ["Al", 0.7578, 0.8134, 0.9248], ["O", 0.7145, 0.1856, 0.6851], ["O", 0.874, 0.7404, 0.7836], ["O", 0.0565, 0.9861, 0.789], ["Al", 0.8579, 0.447, 0.6109], ["O", 0.0971, 0.3715, 0.886], ["O", 0.3804, 0.8777, 0.4792], ["O", 0.9012, 0.1241, 0.6261], ["Sc", 0.2167, 0.0707, 0.7955], ["Al", 0.2166, 0.3591, 0.9215], ["Sc", 0.9976, 0.3837, 0.5368], ["Al", 0.9076, 0.8261, 0.5373], ["Al", 0.4249, 0.3673, 0.5902], ["O", 0.9297, 0.2124, 0.8001], ["O", 0.8153, 0.7808, 0.5915], ["O", 0.6186, 0.6734, 0.4494], ["O", 0.4932, 0.7662, 0.962], ["Al", 0.9903, 0.0881, 0.5784], ["O", 0.746, 0.9631, 0.6478], ["O", 0.6668, 0.5776, 0.7677], ["O", 0.0376, 0.7083, 0.6378], ["O", 0.8191, 0.9956, 0.795], ["O", 0.1661, 0.2619, 0.9603], ["O", 0.3365, 0.3393, 0.883], ["O", 0.2901, 0.8598, 0.9761], ["Al", 0.8834, 0.7224, 0.6389], ["O", 0.066, 0.7805, 0.9392], ["O", 0.5548, 0.3043, 0.7253], ["Al", 0.7555, 0.9583, 0.5912], ["Sc", 0.6658, 0.1807, 0.7496], ["O", 0.2415, 0.8737, 0.8852], ["O", 0.1982, 0.982, 0.6581], ["Sc", 0.1481, 0.6617, 0.693], ["O", 0.6254, 0.7174, 0.6718], ["O", 0.8489, 0.8129, 0.8799], ["O", 0.2668, 0.7596, 0.7998], ["O", 0.4749, 0.7504, 0.5613], ["O", 0.828, 0.5772, 0.6382], ["O", 0.9295, 0.2167, 0.5539], ["O", 0.5525, 0.3097, 0.5574], ["Al", 0.9128, 0.3509, 0.7762], ["Al", 0.9318, 0.7389, 0.732], ["O", 0.4565, 0.8051, 0.8734], ["Sc", 0.2555, 0.1458, 0.6342], ["O", 0.6698, 0.7764, 0.8137], ["O", 0.2072, 0.4244, 0.8106], ["Sc", 0.9348, 0.8951, 0.8321], ["O", 0.4899, 0.5208, 0.7256], ["O", 0.3015, 0.7461, 0.6987], ["Al", 0.0788, 0.496, 0.8521], ["O", 0.3719, 0.9763, 0.5889], ["Al", 0.4082, 0.235, 0.7335], ["Sc", 0.2213, 0.9081, 0.6018], ["Al", 0.893, 0.4464, 0.9159], ["O", 0.8116, 0.9609, 0.9567], ["O", 0.9512, 0.1762, 0.9358], ["O", 0.4348, 0.6274, 0.6464], ["Al", 0.3245, 0.8013, 0.7516], ["Al", 0.8529, 0.0709, 0.9168], ["O", 0.1004, 0.0949, 0.4766], ["O", 0.2036, 0.5775, 0.7512], ["O", 0.203, 0.5098, 0.6547], ["O", 0.451, 0.0501, 0.9057], ["O", 0.1957, 0.6047, 0.8525], ["O", 0.1423, 0.0202, 0.9595], ["O", 0.475, 0.7543, 0.746], ["Al", 0.8125, 0.2139, 0.5918], ["O", 0.2998, 0.9529, 0.7408], ["Sc", 0.1175, 0.9779, 0.7136], ["O", 0.8969, 0.9678, 0.5634], ["O", 0.2189, 0.6927, 0.4915], ["O", 0.975, 0.5644, 0.8914], ["Al", 0.496, 0.7014, 0.9133], ["Al", 0.6904, 0.913, 0.7849], ["O", 0.6105, 0.1939, 0.8107], ["Al", 0.6024, 0.844, 0.8581], ["O", 0.7486, 0.5009, 0.9384], ["O", 0.7806, 0.7501, 0.5107], ["Sc", 0.3808, 0.4718, 0.68], ["O", 0.6133, 0.0983, 0.9782], ["O", 0.0662, 0.8132, 0.7206], ["O", 0.1593, 0.1436, 0.7401], ["O", 0.0345, 0.3616, 0.7372], ["O", 0.0357, 0.7403, 0.5497], ["O", 0.1369, 0.0596, 0.5845], ["O", 0.1696, 0.1879, 0.8394], ["O", 0.495, 0.3577, 0.6418], ["O", 0.8382, 0.7823, 0.6886], ["Al", 0.9368, 0.0762, 0.7722], ["O", 0.4274, 0.5698, 0.8095], ["Al", 0.3795, 0.9443, 0.8759], ["Al", 0.6693, 0.5812, 0.6502], ["Al", 0.1809, 0.8827, 0.9368], ["O", 0.1373, 0.2581, 0.6604], ["O", 0.2522, 0.7274, 0.5959], ["Al", 0.6818, 0.8608, 0.6852], ["O", 0.9486, 0.3995, 0.9653], ["O", 0.0033, 0.3966, 0.6067], ["O", 0.7504, 0.3309, 0.6209], ["O", 0.6021, 0.3829, 0.8806], ["O", 0.751, 0.5522, 0.8481], ["O", 0.8649, 0.7209, 0.953], ["Al", 0.6048, 0.1668, 0.5358], ["Al", 0.1531, 0.3844, 0.6258], ["O", 0.3754, 0.1404, 0.6842], ["O", 0.4986, 0.8976, 0.6786], ["O", 0.2824, 0.3067, 0.6019], ["O", 0.9288, 0.0644, 0.7157], ["Al", 0.1149, 0.6578, 0.5942], ["O", 0.6875, 0.2101, 0.4926], ["Al", 0.4627, 0.7429, 0.685], ["O", 0.7008, 0.1143, 0.5762], ["O", 0.5818, 0.9682, 0.8212], ["Al", 0.1959, 0.7597, 0.8483], ["O", 0.9445, 0.886, 0.4841], ["O", 0.4784, 0.302, 0.9529], ["Al", 0.4815, 0.9106, 0.559], ["O", 0.7155, 0.1401, 0.9014], ["O", 0.6797, 0.4574, 0.6836], ["Al", 0.3897, 0.6462, 0.592], ["O", 0.2715, 0.4811, 0.9495], ["O", 0.8147, 0.439, 0.5557], ["Sc", 0.0071, 0.2139, 0.8664], ["Al", 0.6401, 0.4449, 0.738], ["Al", 0.9651, 0.7195, 0.8995], ["O", 0.6508, 0.918, 0.9054], ["Al", 0.6544, 0.4429, 0.5558], ["Al", 0.4666, 0.3942, 0.9082], ["Al", 0.8266, 0.0807, 0.6735], ["O", 0.867, 0.3346, 0.8763], ["O", 0.6333, 0.8933, 0.5671], ["O", 0.3612, 0.0132, 0.8266], ["O", 0.0058, 0.5354, 0.4912], ["O", 0.7617, 0.3494, 0.7605], ["O", 0.1216, 0.5351, 0.5608], ["O", 0.4973, 0.0916, 0.7481], ["Al", 0.2771, 0.569, 0.8034], ["O", 0.1013, 0.6146, 0.9954], ["O", 0.938, 0.0443, 0.8711], ["Al", 0.1547, 0.2803, 0.7157], ["O", 0.9905, 0.5974, 0.7219], ["O", 0.3003, 0.3424, 0.7178], ["O", 0.6365, 0.5605, 0.5947], ["Al", 0.2773, 0.3004, 0.831], ["O", 0.6071, 0.5274, 0.5123], ["Al", 0.7603, 0.649, 0.8062], ["Al", 0.4866, 0.0929, 0.8069], ["Al", 0.5946, 0.0561, 0.921], ["Sc", 0.7105, 0.2703, 0.8569], ["Al", 0.4217, 0.0058, 0.7073], ["Al", 0.6367, 0.3147, 0.6645], ["Al", 0.0687, 0.5051, 0.7571], ["Al", 0.6564, 0.5385, 0.891], ["O", 0.5116, 0.0415, 0.5175], ["O", 0.368, 0.2216, 0.7923], ["O", 0.982, 0.4756, 0.8042], ["O", 0.4968, 0.5485, 0.9108], ["O", 0.3962, 0.5058, 0.5723], ["O", 0.1404, 0.3144, 0.5081], ["Al", 0.1028, 0.6293, 0.5162], ["O", 0.884, 0.3594, 0.4698], ["Al", 0.5137, 0.6189, 0.7689]]}, "definitions": "The barrier for holes is the channel's valence edge less the insulator's, and that for electrons is the insulator's conduction edge less the channel's. By our own rule, the glass's valence edge passes over one filled level for every 20 anions, which in oxides usually puts it 0.2 to 0.7 eV under the highest, and with nitrogen can put it further. Its conduction edge passes over up to as many empty levels that are spread over fewer than ten atoms.", "run_times": ["r²SCAN and HSE06 on the channel's crystal in our DFT code (8 atoms): 44 s on 16 vCPUs (Intel Xeon).", "melt, quench and vibrations of the glass with PET-MAD, 6 runs (125 atoms): 2,991 to 3,122 s each on 4 vCPUs (AMD EPYC).", "r²SCAN relaxation of the glass in our DFT code, 6 runs (125 atoms): 108 to 453 s each on 16 vCPUs (AMD EPYC, Intel Xeon).", "levels of the glass in our DFT code, once with HSE06 and twice with dielectric-dependent PBE0, 6 runs (125 atoms): 178 to 411 s each on 16 vCPUs (AMD EPYC, Intel Xeon).", "melt and quench of the insulator on the channel with PET-MAD, 10 runs (254 atoms): 588 to 1,617 s each on 16 vCPUs (AMD EPYC, Intel Xeon).", "r²SCAN relaxation of the stack in our DFT code, 10 runs (254 atoms): 289 to 778 s each on 16 vCPUs (AMD EPYC, Intel Xeon)."]}